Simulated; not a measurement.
{"step": "CH3CNCH3* → CH3CNCH2* + H*", "face": "RhAl(110)", "about": "Part of a network of reactions for the thermal atomic layer deposition of RhAl on itself. The slab was cut from the crystal at rev-vdW-DF2's lattice (a = 2.990 Å), and is 6.4 Å thick, with its lowest 50% of atoms held and Al and Rh outermost. In rev-vdW-DF2 it had the lowest surface energy of 8 endings of 5 low-index faces that aren't polar, each in its smallest cell, at chemical potentials midway between those of the film's equilibria with its two neighbouring solids. In rev-vdW-DF2's tests of this slab with Cl, CO and an adatom, a finer k-mesh than the energies' moved an energy of adsorption by up to 0.04 eV (2.3%), a wider cell (where the site was the same) by 0.009 eV (0.5%), and more held layers by 0.06 eV (3.7%), where the percentages are of those energies' mean size.", "method": "Plane-wave PAW DFT in our DFT code. rev-vdW-DF2 made the structures and vibrations, from starts that learned potentials proposed, and r²SCAN+rVV10, optB88-vdW and RPBE are single points on those structures. optB88-vdW is close kin to rev-vdW-DF2, so their agreement shows little, and RPBE has no dispersion, so it binds large fragments too weakly. A star marks what is adsorbed. Each fragment is alone in its cell on a clean face, where a film that grows is crowded and rough. Energies are electronic, with no zero-point energy unless they say so. The slab is Al32Rh32, with its lowest 32 atoms held, in a cell of 1.01 nm² by 22.5 Å, with a dipole correction. Its k-mesh is 2×2 shifted for structures and 3×3 for energies, which are extrapolated from a Gaussian smearing of 0.2 eV. Each energy had a search for lower electronic states. rev-vdW-DF2's also tested for a magnet, and the other methods have spin only where it found one. Wavenumbers are with the slab held still, so by the reduced mass the stretch of a bond to one of its atoms is too low, by up to about half where that atom is much the lighter. Reactants and products are each at their lowest found, and apart, from runs that aren't among those timed here. Atoms count as bonded within 1.22 times the sum of their covalent radii plus 0.1 Å, and hollows of different stacking aren't told apart.", "search": "The learned potential PET-MAD began 18 scans and 40 guesses with the bonds half made, and refined the lowest, which it also tried at 24 other places. Another learned potential climbed from 32 copies of the lowest tops. DFT tried 4 of the lowest paths, and a lower one may exist. Moves between sites and conformers are taken to be faster than the step. One calculator jumped between all these structures, which is the likely cause of any warning on its trajectory's energy.", "known_errors": ["Against 15 barriers of small molecules on Ru, Rh, Ir and NiAl, derived from measurements (three are those of functionals that match molecular beams, one of them RPBE), the mean absolute error was 0.41 eV (46% of the mean size) in rev-vdW-DF2, 0.50 (55%) in r²SCAN+rVV10, 0.35 (39%) in optB88-vdW and 0.16 (18%) in RPBE. On average rev-vdW-DF2 put the 7 from the gas 0.56 eV (77%) too low, the 5 splittings on the surface 0.29 eV (31%) too low and the 3 recombinations 0.28 eV (22%) too high. In rev-vdW-DF2, 29 differences between them of over 0.2 eV (0.87 on average) were 58% off, and 86% had the right sign. So rev-vdW-DF2 missed our pass mark (0.2 eV and 25%, with differences under 50% off and 85% right in sign). RPBE met it. Trends between faces are barely tested. No measured case had a halogen, a precursor or a large ligand, or was on Mo or a silicide.", "A random 162 steps were searched again on PET-MAD alone, about three times as hard and from another seed. In rev-vdW-DF2 its top was over 0.1 eV lower (about 14% of a typical barrier) in 24, and that much higher in 11. Only 10 of the lower ones were converged saddles that lead to the products, and those were at most 0.5 eV lower.", "As a test of the program alone, VASP made r²SCAN+rVV10 single points on the same structures for 1099 steps of smaller fragments without spin. Its barriers differed from our DFT code's by a mean 0.004 eV (0.6% of their mean size), and by at most 0.03."], "outcome": "The top is a saddle that was converged on DFT's forces, with a negative curvature along its mode. DFT relaxations from its two sides gave the structures before and after it. Those could stop at 0.05 eV/Å, so either may be a shelf and no true minimum.", "top_above_the_reactants_eV": {"rev-vdW-DF2": 1.3, "r²SCAN+rVV10": 1.33, "optB88-vdW": 1.34, "RPBE": 1.53, "range": "0.23 eV, 17% of their mean size (0.04 eV without RPBE)"}, "reaction_energy_eV": {"rev-vdW-DF2": 0.64, "r²SCAN+rVV10": 0.67, "optB88-vdW": 0.67, "RPBE": 0.89, "range": "0.25 eV, 35% of their mean size (0.03 eV without RPBE)", "signs": "agree"}, "rates": {"about": "By transition-state theory, at kT/h over the highest in free energy of the top and the two sides, with no tunnelling, diffusion or count of equivalent paths. Where two fragments meet, a constant is per site, and is to be multiplied by both coverages. The adsorbate's atoms vibrate harmonically on a rigid slab, with imaginary modes and those under 50 cm⁻¹ raised to that, which understates the entropy of what is loosely bound.", "°C": [200, 300, 400], "forward": {"rev-vdW-DF2_zero_point_change_to_the_top_eV": -0.15, "rev-vdW-DF2_prefactor_over_the_top_at_300_°C_per_s": "1.1e+12", "log10_rate_constant_per_s": {"rev-vdW-DF2": [-0.2, 1.9, 3.5], "r²SCAN+rVV10": [-0.6, 1.6, 3.2], "optB88-vdW": [-0.7, 1.6, 3.2], "RPBE": [-2.7, -0.1, 1.8], "range": [2.5, 2.0, 1.7], "range_without_RPBE": [0.5, 0.3, 0.3]}}, "backward": {"rev-vdW-DF2_zero_point_change_to_the_top_eV": 0.02, "rev-vdW-DF2_prefactor_over_the_top_at_300_°C_per_s": "9.9e+12", "log10_rate_constant_per_s": {"rev-vdW-DF2": [5.8, 7.1, 8.0], "r²SCAN+rVV10": [5.7, 7.0, 7.9], "optB88-vdW": [5.7, 7.0, 7.9], "RPBE": [5.9, 7.2, 8.1], "range": [0.2, 0.2, 0.2], "range_without_RPBE": [0.1, 0.1, 0.1]}}}, "in_rev-vdW-DF2": {"apart": {"CH3CNCH3*": "C to 1 Rh; N to 1 Al and 1 Rh", "CH3CNCH2*": "C to 1 Rh; N to 1 Al and 1 Rh; C to 1 Al and 1 Rh", "H*": "H to 1 Al and 2 Rh"}, "along_the_path": {"before": {"eV_against_the_top_on_the_structures_mesh": -1.04, "parting_C7–H10_Å": 1.1, "bonded": "C to 1 Al and 1 Rh; N to 1 Al and 1 Rh"}, "top": {"eV_against_the_top_on_the_structures_mesh": 0.0, "parting_C7–H10_Å": 1.6, "bonded": "C to 1 Al and 1 Rh; N to 1 Al and 1 Rh; C to 1 Rh; H to 1 Rh"}, "after": {"eV_against_the_top_on_the_structures_mesh": -0.6, "parting_C7–H10_Å": 2.8, "bonded": "C to 1 Al and 1 Rh; N to 1 Al and 1 Rh; C to 1 Rh; H to 1 Al and 2 Rh"}}, "at_the_top": {"bonds_to_the_slab_Å": {"C5–Al(s)": [2.07], "C5–Rh(s)": [2.23], "N6–Al(s)": [1.92], "N6–Rh(s)": [2.24], "C7–Rh(s)": [2.32], "H10–Rh(s)": [1.62]}, "own_bonds_Å": {"C1–C5": 1.5, "C5–N6": 1.38, "N6–C7": 1.46}, "bader_charge_e": -1.15, "bader_charges_e": {"C1": 0.02, "C5": -0.17, "N6": -1.31, "C7": 0.2}, "work_function_eV": {"clean": 5.05, "with_it": 4.26}, "d_band_centre_of_the_bonded_atoms_when_clean_eV": -1.61, "largest_move_of_a_slab_atom_Å": 0.21, "wavenumbers_cm-1": "836i 126 149 186 230 261 308 347 351 410 504 631 771 886 967 997 1077 1118 1183 1280 1337 1407 1410 1438 1901 2902 2956 2967 3026 3036", "structure_Å": "C1 0.00 0.00 2.89; H2 -0.36 0.57 3.76; H3 -0.53 -0.96 2.87; H4 1.07 -0.21 3.03; C5 -0.29 0.77 1.63; N6 0.41 1.93 1.36; C7 1.59 2.45 2.03; H8 1.37 3.43 2.48; H9 1.99 1.76 2.78; H10 3.09 2.66 1.53; Al(s) -1.77 0.51 0.21; Rh(s) 0.98 0.40 -0.17; Al(s) -0.19 3.04 -0.08; Rh(s) 2.62 2.86 -0.01"}}, "run_times": ["a search for a fragment's poses with the learned potential PET-MAD (74 atoms): 550 s on 16 vCPUs (Intel Xeon).", "a search for a step's saddles with the learned potential PET-MAD (74 atoms): 589 s on 16 vCPUs (AMD EPYC).", "rev-vdW-DF2 search for a saddle and its ends in our DFT code, with the learned potential PET-MAD choosing the steps, 2 runs (74 atoms): 267 to 1,361 s each on 16 vCPUs (AMD EPYC, Intel Xeon).", "rev-vdW-DF2 relaxation of a slab in our DFT code (64 atoms): 21 s on 16 vCPUs (AMD EPYC).", "rev-vdW-DF2 single point on a slab in our DFT code, with a search for lower electronic states, 3 runs (64 to 74 atoms): 12 to 159 s each on 16 vCPUs (AMD EPYC).", "r²SCAN+rVV10 single point on a slab in our DFT code, with a search for lower electronic states, 2 runs (64 to 74 atoms): 55 to 275 s each on 16 vCPUs (AMD EPYC, Intel Xeon).", "optB88-vdW single point on a slab in our DFT code, with a search for lower electronic states, 2 runs (64 to 74 atoms): 19 to 33 s each on 16 vCPUs (AMD EPYC).", "RPBE single point on a slab in our DFT code, with a search for lower electronic states, 2 runs (64 to 74 atoms): 16 to 25 s each on 16 vCPUs (AMD EPYC).", "searches for saddles and their ends with a learned potential, and not DFT (74 atoms): 6 s on one shared H100.", "rev-vdW-DF2 force constants of an adsorbate by finite differences in our DFT code, 2 runs (74 atoms): 371 to 980 s each on 16 vCPUs (Intel Xeon)."]}